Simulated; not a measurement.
{"formula": "K3PrDy2Te6", "space_group": "C2/m", "property": "refractive index and optical absorption", "method": {"name": "r²SCAN+rVV10 by independent particles, moved to HSE06's gap, without excitons, local fields, phonons or spin–orbit coupling", "program": "our DFT code", "known_error": "We have no test with 4f electrons held in the core, and in our tests on 54 other crystals with direct gaps over 1.2 eV, it missed the refractive index measured below the gap by 3% on average."}, "notes": ["If p, d or f levels of Te form a band edge, spin–orbit coupling mixes them, which can brighten a weak or forbidden transition, though not one that parity forbids, and can shrink the spread between polarisations. The 4f electrons of Pr and Dy are held in the core, so every transition from or to them is missing, and the real crystal can absorb light below these onsets.", "The onsets share the error of HSE06's gap. In our tests on six semiconductors with 4f electrons in the core, HSE06's gap was narrower than the measured one, mostly an edge of absorption, by 0.35 eV on average and by up to 0.6.", "Coordinates of k are in the reciprocal axes of the conventional cell.", "The remaining notes are on the crystal's structure and ground state.", "Pr and Dy are calculated as trivalent, with their 4f electrons held in the core, so those moments and levels are left out. Their PAW files are pslibrary's, regenerated with an added f projector that was set by agreement with VASP.", "The gap in r²SCAN+rVV10 is typically 20 to 30% too narrow, by our tests.", "With spin–orbit coupling a gap in r²SCAN+rVV10 is usually too narrow, so it needn't be nearer the real one than the gap without.", "The ground state's values with spin–orbit coupling are our DFT code's without it, plus the changes that VASP finds in r²SCAN, since our DFT code can't add it with our PAW files that hold 4f electrons in the core."], "caution": "Some of these results are doubtful; see the notes after them.", "structure": {"cell": {"a": 7.806, "b": 13.522, "c": 8.513, "beta": 107.82}, "sites": [["K", "2a", 0, 0, 0], ["K", "4g", 0, 0.3365, 0], ["Pr", "2d", 0, 0.5, 0.5], ["Dy", "4h", 0, 0.1672, 0.5], ["Te", "4i", 0.2282, 0, 0.7133], ["Te", "8j", 0.243, 0.3286, 0.7145]], "relaxed_in": "r²SCAN+rVV10", "starting_structure": "a calculated one from the Alexandria database"}, "values": {"refractive_index_at_long_wavelengths": 2.5, "electronic_permittivity": 6.26, "refractive_index_at_589_nm": 2.81, "refractive_index_at_589_nm_by_polarisation": {"perpendicular to the ab plane": 2.59, "along b": 2.92, "along a": 2.92}, "birefringence_at_long_wavelengths": 0.181, "birefringence_at_589_nm": 0.331, "abbe_number": null, "onset_of_direct_absorption_at_1_per_μm_eV": 2.76, "onset_above_band_gap_eV": 0.87, "onset_of_direct_absorption_at_10_per_μm_eV": 2.88, "direct_absorption_at_589_nm_per_μm": 0, "efficiency_of_an_ideal_solar_cell_0.5_μm_thick_by_direct_absorption_percent": 5.1}, "ground_state": {"method": "r²SCAN+rVV10", "program": "our DFT code", "energy_above_hull_meV_per_atom": 3, "magnetic_order_without_4f_moments": "none"}, "notes_on_the_results": {"notes": ["Every transition is moved up by 0.40 eV, which makes the least direct gap 2.53 eV, as in HSE06. The band gap in HSE06 is 1.89 eV, and without phonons nothing is absorbed between the two.", "The transition across r²SCAN+rVV10's least direct gap, at a point near k = (0, 0.84, 0), is forbidden or nearly so: its Kane energy 2|p|²/m is under 0.01 eV. The first transition at that point whose mean Kane energy is 1 eV or more lies 0.44 eV higher.", "Some polarisation reaches 1 per μm at 2.76 eV, and at 2.87 eV all of them do, a spread of 0.11 eV. The first polarisation lies along a and the last perpendicular to the ab plane, 87° apart.", "Up to 10 eV, the mean ε₂, smoothed by 0.1 eV, has peaks of 12 at 3.1 eV and 9.4 at 5.3 eV.", "The mean index rises by 0.4072 from 656 to 486 nm, for an Abbe number of 4.5, which doesn't count, since the crystal absorbs at or near those wavelengths.", "Sunlight (AM1.5G) offers 17.2 mA/cm² above the band gap of 1.89 eV, of which a film 500 nm thick on a mirror, with no reflection at its front, absorbs 3.6 by direct transitions. With only the radiative loss of a perfect absorber with that gap, a film's efficiency would be 5.1%. With so indirect a gap a real film also absorbs with a phonon's help, as silicon does, and could be far more efficient.", "Spin–orbit coupling, which is left out, narrows the least direct gap by an estimated 0.13 eV, and may move the onsets by as much.", "The remaining notes are on the crystal's structure and ground state.", "The ground state's band edges weren't searched for again with spin–orbit coupling, so its gap with that may be too wide."]}, "run_times": {"this_property": ["Our DFT code, HSE06 single point with band energies (12 atoms, 3×3×3 k-mesh, bands at 8 k-points): 2.4 min on 16 vCPUs (AMD EPYC).", "Our DFT code, r²SCAN+rVV10 single point with independent-particle optics (12 atoms, 36 k-points, 166 bands, k·p interpolation between the k-points): 2.5 min on 4 vCPUs (Intel Xeon).", "Our DFT code, r²SCAN+rVV10 single point with independent-particle optics (12 atoms, 36 k-points, 1 k-point for the optics, 40 empty bands): 61 s on 4 vCPUs (Intel Xeon).", "Together these used 52 vCPU-minutes."]}}